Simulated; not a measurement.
{"formula": "CdS", "space_group": "F-43m", "property": "the elastic constants, and the bulk, shear and Young's moduli", "method": {"name": "small strains, starting from the crystal as relaxed in RPBE", "program": "our DFT code", "run_in": "RPBE", "as_run": ["Our DFT code strained the relaxed crystal, in RPBE."], "in_general": "The cell is strained slightly along each independent direction, its atoms are relaxed, and the elastic constants are read from the stresses, in the ground state's own method and magnetic order. The moduli are Hill's means for a dense polycrystal at 0 K. They say how a perfect crystal gives at first, and nothing of when it yields or breaks. Our DFT code, VASP or ABINIT gives the forces and stresses, and our own scripts fit the constants to them. Outside our DFT code they also relax the atoms, and they correct VASP's stress for its cutoff."}, "notes": ["Our DFT code strained the relaxed crystal, in RPBE."], "values": {"bulk_modulus_in_GPa": 47, "shear_modulus_in_GPa": 17, "Young's_modulus_in_GPa": 47}, "structure": {"cell": {"a": 6.008}, "sites": [["Cd", "4a", 0, 0, 0], ["S", "4c", 0.25, 0.25, 0.25]], "relaxed_in": "RPBE", "starting_structure": "a measured one from the Crystallography Open Database"}, "notes_on_the_results": {"notes": ["Elastic constants in GPa (atoms relaxed under strains of about 1%): C₁₁ = 60.4, C₁₂ = 40.3, C₄₄ = 25.3.", "A polycrystal, by Hill's mean: bulk modulus 47.0 GPa, shear modulus 17.5 GPa, Young's modulus 46.6 GPa, Poisson's ratio 0.33."]}, "run_times": {"this_calculation": ["Our DFT code, RPBE relaxation in a fixed cell for the elastic constants, 2 runs (2 atoms, 7×7×7 k-mesh, 3 steps): 7 to 9 s each on 4 vCPUs (Intel Xeon)."]}}